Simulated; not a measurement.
{"formula": "CaAgP", "space_group": "Pnma", "property": "Bader charges", "method": {"name": "r²SCAN, with Bader's analysis of the density", "program": "our DFT code", "known_error": "In our tests on over 100 crystals, our DFT code's and VASP's mean charges of an element differed by 0.01 e in the median, and by about 0.3 e at most, in perchlorates, where our DFT code's match a calculation with all the electrons."}, "notes": ["A Bader charge is not an oxidation state: in a salt it's usually smaller, and in an alloy it also counts how the atoms share the space.", "Our own script averages the atoms' charges, and gives any maximum of the density on a bond between two like atoms of a non-metal or metalloid to those atoms."], "structure": {"cell": {"a": 7.143, "b": 4.18, "c": 8.02}, "sites": [["Ca", "4c", 0.0313, 0.25, 0.1828], ["Ag", "4c", 0.141, 0.25, 0.5596], ["P", "4c", 0.2527, 0.25, 0.8759]], "relaxed_in": "r²SCAN", "starting_structure": "a calculated one from the Open Quantum Materials Database"}, "values": {"mean_charges_e": {"Ca": 1.41, "Ag": -0.07, "P": -1.34}, "mean_basin_volumes_Å3": {"Ca": 13.4, "Ag": 20.4, "P": 26.1}}, "ground_state": {"method": "r²SCAN", "program": "our DFT code", "energy_above_hull_meV_per_atom": 12, "magnetic_order": "none"}, "notes_on_the_results": {"notes": ["The remaining notes are on the crystal's structure and ground state.", "The crystal lies 12 meV per atom above another structure of this formula, a measured one (COD 7209300) in space group P-62m.", "At its size, the gap in r²SCAN is typically 20 to 40% too narrow, by our tests, and can be under half the real one."]}, "run_times": {"this_property": ["Our DFT code, r²SCAN single point with Bader charges (12 atoms, 168 k-points): 23 s on 4 vCPUs (AMD EPYC)."]}}